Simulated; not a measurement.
{"formula": "Cs2Hg3S4", "space_group": "Ibam", "property": "the band gap in the modified Becke–Johnson potential, a semilocal stand-in for a hybrid", "method": {"name": "the mBJ potential, starting from the crystal as relaxed in r²SCAN+rVV10", "program": "VASP 6.6.1", "run_in": "mBJ", "in_general": "Tran and Blaha's potential (2009) is made for gaps. It is self-consistent on the ground state's structure and magnetic order, without spin–orbit coupling. In our tests against measured gaps, it erred by 0.2 eV without bias for 29 common s–p semiconductors, where r²SCAN was 0.55 too low. mBJ averaged 0.7 too low for wide-gap insulators, 0.4 for empty d shells and 1.3 for copper(I). Open d shells can be far off. VASP gives the potential and its levels, and our own scripts find the band edges.", "caveats": ["The authors of mBJ fitted its two parameters to the measured band gaps of 23 solids, and this crystal may have been among them."]}, "structure": {"cell": {"a": 6.252, "b": 11.627, "c": 14.379}, "sites": [["Cs", "8j", 0.2407, 0.3799, 0], ["Hg", "4a", 0, 0, 0.25], ["Hg", "8g", 0, 0.3431, 0.25], ["S", "16k", 0.2215, 0.1326, 0.1414]], "relaxed_in": "r²SCAN+rVV10", "starting_structure": "a measured one from the Crystallography Open Database"}, "values": {"band_gap_in_mBJ_in_eV": 2.9, "excess_of_the_least_direct_gap_over_the_band_gap_in_mBJ_in_eV": 0.02}, "notes_on_the_results": {"notes": ["Band gap in mBJ, by VASP, on the structure that r²SCAN+rVV10 gave: 2.90 eV, indirect, from a point near k = (0.22, 0, 0) to Γ. At their nearest, the two edges' k-points lie 0.22 Å⁻¹ apart. The least direct gap is 2.92 eV, at Γ. Here k is in the reciprocal axes of the conventional cell.", "The potential's strength c, which follows from the cell's mean of |∇ρ|/ρ, is 1.29. Becke and Johnson's own potential has c = 1.", "Band gap in r²SCAN+rVV10 itself, by our DFT code in the ground state: 2.26 eV, direct, at Γ."]}, "run_times": {"this_calculation": ["VASP, mBJ ground state and band-edge search (18 atoms, 24 k-points): 10 min on 16 vCPUs (AMD EPYC)."]}}